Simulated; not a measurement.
{"formula": "BiTaO4", "space_group": "Pnna", "property": "point defect", "of": {"defect": "Bi on Ta's site"}, "method": {"name": "r²SCAN supercell at one k-point, searched from several starting structures in PBEsol, relaxed in VASP, given its energies by single points in our DFT code, corrected for its size, and set against HSE06's band edges", "program": "VASP 6.6.1 for the supercells' structures, with our DFT code for their energies, our DFT code for the band edges and the permittivity, and pydefect 0.10.1 for the correction", "known_error": "This sort of defect wasn't checked systematically, but donors' levels deeper than 0.1 eV were 0.4 eV from measured ones on average, and anion vacancies' 0.6 eV; formation energies were 0.5 eV off for Schottky and Frenkel pairs, nearly all in halides, and a like calculation of neutral oxygen vacancies was 0.8 eV off. All those tests but the oxygen vacancies' had VASP's energies for the supercells, and not our DFT code's. The cells weren't relaxed again in our DFT code, which would usually change the energies only slightly. A capture's relaxation and emission peak are more sensitive to that."}, "notes": ["Charges from +2 to −2 were calculated, in a supercell of 96 atoms whose images lie 11.3 Å apart. There, at one mean-value k-point, away from Γ, VASP relaxed 17 defect structures with PBEsol, and then, with r²SCAN, the best at each charge that the defect held. A relaxation stops, often at its first step in the second functional, once it is predicted to gain under 4 meV more in the first or 8 meV in the second, and that gain is counted. One that runs out of steps may have up to 50 meV left. The size correction (after Kumagai and Oba) uses a static permittivity of 30 to 112 by axis.", "The remaining notes are on the crystal's structure and ground state.", "With spin–orbit coupling a gap in r²SCAN is usually too narrow, so it needn't be nearer the real one than the gap without."], "values": {"host_band_gap_eV": 4.45, "stable_charges": [2, 0, -2], "further_charges_may_be_stable": true, "transition_levels": [{"charges": "+2/0", "above_valence_band_eV": 0.33, "below_conduction_band_eV": 4.12}, {"charges": "0/-2", "above_valence_band_eV": 2.36, "below_conduction_band_eV": 2.09}], "formation_energy_with_fermi_level_at_valence_band_top_eV": {"+2": null, "0": 1.22, "-1": 3.78, "-2": 5.94}, "formation_energy_with_fermi_level_in_mid_gap_eV": 1.22, "growth_for_these_energies": {"favours_the_defect": "most", "chemical_potentials_from_elements_at_0_K_eV": {"Bi": -1.63, "Ta": -8.53}, "in_equilibrium_with": ["O₂ gas at 1000 K and 1 bar", "solid Bi₄Ta₂O₁₁ from the Materials Project"]}, "opposite_growth": {"chemical_potentials_from_elements_at_0_K_eV": {"Bi": 0.0, "Ta": -4.69}, "in_equilibrium_with": ["elemental Bi", "solid BiTa₇O₁₉ from the Materials Project"], "adds_to_formation_energy_eV": 2.21}, "capture_of_a_carrier": {"charge_before": -1, "captures": "electron", "zero_phonon_line_eV": 2.29, "relaxation_energy_eV": null, "mean_phonon_energy_meV": null, "huang_rhys_factor": null, "classical_barrier_to_nonradiative_capture_eV": null, "emission_peak_if_radiative_eV": null, "emission_width_at_300_K_eV": null}}, "structure": {"cell": {"a": 5.66, "b": 11.801, "c": 4.985}, "sites": [["Bi", "4c", 0.25, 0, 0.2209], ["Ta", "4d", 0.6361, 0.25, 0.25], ["O", "8e", 0.0849, 0.0977, 0.9123], ["O", "8e", 0.1435, 0.6959, 0.0058]], "relaxed_in": "r²SCAN", "starting_structure": "a measured one from the Crystallography Open Database"}, "ground_state": {"method": "r²SCAN", "program": "our DFT code", "energy_above_hull_meV_per_atom": 0, "magnetic_order": "none"}, "notes_on_the_results": {"notes": ["Aligned by the mean electrostatic potential, HSE06's valence-band top lies 0.67 eV below r²SCAN's, and its conduction-band bottom 0.28 eV above r²SCAN's, whose gap is 3.50 eV with the supercell's settings. These values leave out spin–orbit coupling, which narrows the ground state's gap by 0.27 eV. Unless it is said below, a deep level stays put while those edges move, so its depth changes by that edge's shift.", "The formation energies and levels are from single points in our DFT code with r²SCAN, at the same k-point, on the structures that VASP relaxed: the perfect cell's and the defect's at charges of +2, +1, 0, −1 and −2, and also as the trapped hole distorts it. The elements' energies are our DFT code's too, as the chemical potentials are. The structures, the spins, the orbitals that decide which states count and the relaxation that follows a capture are VASP's. So are r²SCAN's own gap and band edges above, and the energy by which the perfect crystal traps a carrier, which therefore compares only roughly with the energies here.", "The level (+2/0) takes more than one electron at once, but there the charge +1 lies 0.03 eV higher with its hole self-trapped (and its self-interaction taken out), so near that a negative U isn't shown. The level (0/−2) takes more than one electron at once (negative U), and there the charge −1 lies 0.20 eV higher.", "At a charge of 0, it has 6 O at 2.07 to 2.15 Å, where Ta had 6 O at 1.89 to 2.10 Å. At a charge of +2, it has 6 O at 2.05 to 2.19 Å, where Ta had 6 O at 1.89 to 2.10 Å, and lies 0.3 Å off the site, and 2 O atoms have moved 0.8 Å off their sites, and two O have formed a bond of 1.56 Å. At a charge of −2, it has 6 O at 2.23 to 2.36 Å, where Ta had 6 O at 1.89 to 2.10 Å.", "At a charge of −1 the defect can capture an electron from the conduction-band bottom, which frees 2.29 eV. The energy that the atoms then give to phonons is too sensitive to the small forces that were left on the initial structure, so it isn't given, and nor is what follows from it. Any error in HSE06's gap passes into these energies. This capture is at the level (−1/−2), 2.16 eV above the valence-band top and 2.29 eV below the conduction-band bottom. That isn't among the levels above, since the state at a charge of −1 misses being stable by 0.20 eV where it comes nearest. In that state, with one unpaired electron and 85% of the atoms' spin on one Bi and six O, it has 6 O at 2.18 to 2.28 Å, where Ta had 6 O at 1.89 to 2.10 Å. The electron is taken from its band's edge, though by this method it first traps itself in this crystal, by 0.37 eV, which would lower the zero-phonon line by as much.", "With the Fermi level at the valence-band top, the formation energy is 0.92 eV at a charge of +1. By these runs that charge is never stable.", "O₂ is taken as no richer than at 1000 K and 1 bar, and all else is at 0 K. With the Fermi level less than 1.48 eV below the conduction-band bottom its energy is below zero, so it would form until it had pushed the Fermi level back.", "The level (+2/0) lies inside r²SCAN's own valence band, and would leave the gap if it moved with that edge to HSE06's. By this method, the last hole at a charge of +2 is bound hardly more deeply, if at all, than one that traps itself in the perfect crystal, which gains 0.42 eV with its self-interaction avoided. So it may belong or pass to the host, and that charge may not be stable. An electron that might trap itself beside it wasn't sought. This Bi has no valence electron left to give once the defect's charge is 0, so at +2 the further holes are on the host's atoms. Only the nearest neighbours are listed, so longer bonds may be left out. In such a compound of Bi and Ta, HSE06's gap may be too wide as well as too narrow, and the levels' depths err with it. The edges' error also passes into the formation energies of charged states, and of those with a shallow or localised carrier.", "With two or more holes, this defect may have a lower structure than the search found, since the atoms around it can then bond or move in more ways than were tried. So the values that this is likeliest to change aren't given, and the others are for the structures that were found.", "The remaining notes are on the crystal's structure and ground state.", "Without spin–orbit coupling, a wide gap in r²SCAN of an oxide of Bi is typically within about 10% of the measured edge of absorption."]}, "run_times": {"this_property": ["Our DFT code, r²SCAN single point, 8 runs: from 12 s (24 atoms, 24 k-points) to 4.5 min (96 atoms, 1 k-point, spin-polarised, charged cell) on 4 vCPUs, summing to 17 min.", "Our DFT code, HSE06 single point with band energies (24 atoms, 18 k-points, bands at 3 k-points): 68 s on 16 vCPUs (AMD EPYC).", "Our DFT code, r²SCAN single point with band energies, 2 runs (24 atoms, 64 k-points): 22 s (bands at 4 k-points) and 28 s (bands at 14 k-points) on 4 vCPUs.", "Our DFT code, r²SCAN DFPT Γ-point phonons, permittivity and Born charges with their ground state (24 atoms, 24 k-points, further k-points of its own for the field's response): 68 s on 16 vCPUs (AMD EPYC).", "Our DFT code, r²SCAN DFPT Γ-point phonons with their ground state (24 atoms, 120 k-points): 2.3 min on 16 vCPUs (AMD EPYC).", "pydefect, finite-size charge corrections, 25 runs: 2 to 5 s each on 4 vCPUs, summing to 72 s.", "Its runs, timed or not, include those on the perfect crystal, and any on an element, but not those behind its hull of competing phases."]}}